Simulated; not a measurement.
{"formula": "TiV4Si3", "space_group": "I4/mcm", "property": "magnetic moments under pressure", "method": {"name": "r²SCAN, from cells of slightly less and more volume with the shape and atoms relaxed, at 0 K", "program": "dft", "known_error": "In our tests of r²SCAN on three strongly magnetic metals, the net moment's fall with pressure was within 12% of the measured one in two of them, but three times too small in YFe₂, and in 29 crystals whose d ln m/d ln V was 1 or more, another meta-GGA found no magnetic order in half, and typically differed by a factor of two in the rest."}, "caution": "The crystal's structure or ground state is in some doubt; see the notes after the results.", "values": {"log_moment_slope_with_log_volume": 11.9, "hydrostatic_bulk_modulus_GPa": 138}, "structure": {"cell": {"a": 9.53, "c": 4.706}, "sites": [["Ti", "4b", 0, 0.5, 0.25], ["V", "16k", 0.0732, 0.2209, 0], ["Si", "4a", 0, 0, 0.25], ["Si", "8h", 0.1699, 0.6699, 0]], "relaxed_in": "r²SCAN", "starting_structure": "a calculated one from the Materials Project"}, "ground_state": {"method": "r²SCAN", "program": "dft", "energy_above_hull_meV_per_atom": 91, "magnetic_order": "antiferromagnetic"}, "notes_on_the_results": {"notes": ["With 2% less and more volume (steps of 0.02 in ln V), and the shape and atoms relaxed, in the same magnetic order, the pressure changes by +2.89 and −2.62 GPa, which is a bulk modulus of 138 GPa. Each 1% of volume changes a by 0.29% and c by 0.43%.", "The integral of the spin density's size, which is 0.52 μB per atom, changes by −26.06% when squeezed and by +21.47% when stretched, so d ln m/d ln V is 11.88.", "The remaining notes are on the crystal's structure and ground state.", "DFT often gives a metal weak moments that the real one lacks, so this one's may not be real."]}, "run_times": {"this_property": ["r²SCAN relaxation in a fixed cell, 6 runs (16 atoms, 648 k-points, spin-polarised): from 34 s (2 steps) to 2.8 min (4 steps) on 16 vCPUs (Intel Xeon), summing to 9.3 min."]}}